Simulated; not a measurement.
{"formula": "Ag6ScF12", "space_group": "R-3", "property": "plasma frequency and Fermi velocity", "method": {"name": "r²SCAN", "program": "The DFT code and BoltzTraP2 26.3.1", "known_error": "In our tests on 28 metals, its plasma frequencies missed the measured ones by 13% in the median and were mostly too high, most of all in the magnets Fe and FeSn, at 1.7 and 2.6 times the measured."}, "notes": ["BoltzTraP2 interpolated the bands from 376 irreducible k-points. The sums over the Fermi surface are at 300 K, without spin–orbit coupling. The plasma frequency is Drude's, unscreened. All electrons are taken to have one mean free path λ, which isn't calculated. Correlations that make electrons heavier are left out.", "These are the figures of the magnetic order that is given, and can change much with that order.", "The remaining notes are on the crystal's structure and ground state.", "Without a U, r²SCAN can turn an insulating oxide or halide with moments into a metal.", "r²SCAN can give a metal moments that are too large, or that the real one lacks, and can choose the wrong order."], "caution": "The crystal's structure or ground state is in some doubt; see the notes after the results.", "values": {"plasma_frequency_eV": 0.41, "rms_fermi_velocity_1e5_m_per_s": 0.57, "resistivity_times_mean_free_path_1e-16_ohm_m2": 179, "lowest_plasma_frequency_eV": 0.39, "highest_plasma_frequency_eV": 0.42, "resistivity_times_mean_free_path_along_best_axis_1e-16_ohm_m2": 172, "resistivity_times_mean_free_path_along_worst_axis_1e-16_ohm_m2": 194, "spin_polarisation_of_current_percent": -100}, "structure": {"cell": {"a": 10.192, "c": 9.331}, "sites": [["Ag", "18f", 0.0454, 0.2522, 0.6517], ["Sc", "3a", 0, 0, 0], ["F", "18f", 0.0155, 0.2337, 0.4031], ["F", "18f", 0.0426, 0.1829, 0.8819]], "relaxed_in": "r²SCAN", "starting_structure": "a calculated one from the Alexandria database"}, "ground_state": {"method": "r²SCAN", "program": "dft", "energy_above_hull_meV_per_atom": 9, "magnetic_order": "ferromagnetic", "kind_of_order_is_decided_in_this_method": false}, "notes_on_the_results": {"notes": ["The plasma frequency is 0.42 eV in the ab plane and 0.39 along c, with a root mean square of 0.41.", "The resistivity times λ is 172 × 10⁻¹⁶ Ω m² in the ab plane and 194 along c, with a harmonic mean of 179.", "The mean plasma frequency is 0.00 eV for the majority spin and 0.41 eV for the minority spin, which add in squares. In these sums the two spins have 0.00 and 0.29 states per eV and atom. With one relaxation time, the current's spin polarisation is 100%, in favour of the minority spin.", "The remaining notes are on the crystal's structure and ground state.", "The magnetic order is undecided, since the lowest states are too close to rank with confidence."]}, "run_times": {"this_property": ["r²SCAN single point with band energies, 6 runs (19 atoms, 8×8×8 k-mesh, spin-polarised): from 24 s (bands at 50 k-points) to 68 s (bands at 320 k-points) on 16 vCPUs (AMD EPYC), summing to 4.7 min.", "BoltzTraP2, band interpolation and Boltzmann transport, 3 runs (19 atoms, 7 bands): from 5 s (50 irreducible k-points) to 6 s (376 irreducible k-points) on 4 vCPUs (AMD EPYC), summing to 17 s.", "Together these used 76 vCPU-minutes."]}}